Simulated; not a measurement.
{"formula": "Mn3FePt12", "space_group": "P4/mmm", "property": "electric field gradients and quadrupole couplings", "method": {"name": "r²SCAN", "program": "dft", "known_error": "These runs use the DFT code's usual PAW data, as the ground state did."}, "notes": ["The gradients are for atoms at rest. Vzz is the tensor's principal value of largest size. A coupling is the size of eQVzz/h, for the isotope's tabulated quadrupole moment Q (Stone, IAEA, INDC(NDS)-0833, 2021). A site's number counts its element's sites in the structure's order.", "Spin–orbit coupling is left out, which can move the gradients at and beside Pt. In our tests it moved some heavy elements' by next to nothing, and Bi's in Bi₂Se₃ by over half.", "The gradients are those of the magnetic state, whose order, uneven filling of the orbitals or slight distortion can give a site a gradient or an asymmetry that the structure's symmetry forbids. Where it makes a site's atoms differ, the largest is given. An NQR line leaves out the hyperfine field of that order, which would split it.", "The remaining notes are on the crystal's structure and ground state.", "r²SCAN puts the magnetic metals Cr, Fe and Co too low in energy beside many of their compounds, so one that has been made can seem unstable, most of all where that element is among its competing phases.", "r²SCAN can give a metal moments that are too large, or that the real one lacks, and can choose the wrong order."], "caution": "Some of these results are doubtful; see the notes after them.", "structure": {"cell": {"a": 3.904, "c": 15.626}, "sites": [["Mn", "1a", 0, 0, 0], ["Mn", "2g", 0, 0, 0.2498], ["Fe", "1b", 0, 0, 0.5], ["Pt", "1c", 0.5, 0.5, 0], ["Pt", "1d", 0.5, 0.5, 0.5], ["Pt", "2h", 0.5, 0.5, 0.2512], ["Pt", "4i", 0, 0.5, 0.1253], ["Pt", "4i", 0, 0.5, 0.3773]], "relaxed_in": "r²SCAN", "starting_structure": "a calculated one from the Alexandria database"}, "values": {"sites": {"Mn1": {"Vzz_1e21_V_per_m2": 0.05, "asymmetry": 0.0, "isotope": "55Mn", "quadrupole_coupling_size_MHz": 0.423, "highest_NQR_line_MHz": 0.127}, "Mn2": {"Vzz_1e21_V_per_m2": 0.05, "asymmetry": 0.0, "isotope": "55Mn", "quadrupole_coupling_size_MHz": 0.366, "highest_NQR_line_MHz": 0.11}, "Fe": {"Vzz_1e21_V_per_m2": null}, "Pt1": {"Vzz_1e21_V_per_m2": -2.13, "asymmetry": 0.0, "Vzz_axis": "along c"}, "Pt2": {"Vzz_1e21_V_per_m2": -4.85, "asymmetry": 0.0, "Vzz_axis": "along c"}, "Pt3": {"Vzz_1e21_V_per_m2": -3.54, "asymmetry": 0.0, "Vzz_axis": "along c"}, "Pt4": {"Vzz_1e21_V_per_m2": -2.81, "asymmetry": 0.28, "Vzz_axis": "at right angles to c"}, "Pt5": {"Vzz_1e21_V_per_m2": -4.26, "asymmetry": 0.04, "Vzz_axis": "at right angles to c"}}}, "ground_state": {"method": "r²SCAN", "program": "dft", "energy_above_hull_meV_per_atom": 2, "magnetic_order": "ferromagnetic"}, "notes_on_the_results": {"notes": ["In 10²¹ V/m², Vzz comes out as +0.44 (asymmetry 0.00) at Fe. That isn't given as a value, since it changes much with the k-points.", "By Löwdin's projections in the DFT code, Pt2's d orbitals hold 8.99 electrons, and dxy + dx²−y² − (dxz + dyz)/2 − dz² is +0.06, with z along the axis of Vzz; Pt3's d orbitals hold 9.02 electrons, and dxy + dx²−y² − (dxz + dyz)/2 − dz² is +0.09, with z along the axis of Vzz; Pt5's d orbitals hold 9.01 electrons, and dxy + dx²−y² − (dxz + dyz)/2 − dz² is +0.08, with z along the axis of Vzz. These counts move charge from anions to cations, so they compare only between sites with like neighbours, and to about 0.03 electron. A positive imbalance makes Vzz more positive, but uneven p orbitals, which aren't counted, often outweigh it.", "The gradient at Pt1, Pt2, Pt3, Pt4 and Pt5 is what is left of large parts that cancel.", "At Mn1 and Mn2, a coarser mesh of k-points may change the gradient by up to a quarter, or by 0.04 × 10²¹ V/m² where it is small.", "We haven't compared a gradient at Pt1, Pt2, Pt3, Pt4 and Pt5 with measurement, so the known error doesn't cover it."]}, "run_times": {"this_property": ["r²SCAN single point with electric field gradients (16 atoms, 768 k-points, spin-polarised): 59 s on 16 vCPUs (Intel Xeon).", "r²SCAN single point with electric field gradients on a coarser k-mesh as a check (16 atoms, 392 k-points, spin-polarised): 4.7 min on 4 vCPUs (Intel Xeon).", "r²SCAN single point (16 atoms, 864 k-points, spin-polarised): 82 s on 16 vCPUs (AMD EPYC).", "Together these used 56 vCPU-minutes."]}}